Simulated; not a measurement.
{"step": "Si–Si + H₂ → Si–H + H–Si", "site": "a vacancy of O", "place": "0.1 Å into the Si₀.₂₅Ge₀.₇₅ from interface 1, relaxed Si₀.₂₅Ge₀.₇₅(001) under SiO₂", "stack": "SiO₂ on relaxed Si₀.₂₅Ge₀.₇₅(001)", "series": ["the reactions of one O vacancy (at O143, a vacancy of O) in a stack of SiO₂ on relaxed Si₀.₂₅Ge₀.₇₅(001), by the reagent", "the step Si–Si + H₂ → Si–H + H–Si, at the O vacancy of amorphous SiO₂ in a stack of SiO₂ on relaxed Si₀.₂₅Ge₀.₇₅(001), by its depth at interface 1, relaxed Si₀.₂₅Ge₀.₇₅(001) under SiO₂", "Si–Si + H₂ → Si–H + H–Si, at the vacancy that O143 leaves in a stack of SiO₂ on relaxed Si₀.₇₅Ge₀.₂₅(001), and in stacks of the same bonding, by the channel's share of Ge"], "model": "The clean cell has 212 atoms and is 11.2 × 11.2 Å in the plane. It repeats 18 Å of Si₀.₂₅Ge₀.₇₅ and 12 Å of amorphous SiO₂, with no vacuum. In the plane the Si₀.₂₅Ge₀.₇₅ has r²SCAN's lattice constant (a = 5.611 Å). The alloy is ordered, but its atoms that bond to the film's anions are all Si, and those that bear H are Ge. Its band edges are those of a 16-atom cell of another order, which in r²SCAN lay within 0.06 eV (about 10% of the gap) of the mean of six random 64-atom ones. The film is one small, fully bonded network of about 2.2 g/cm³, which stands in for the glass. The channel's atoms with one, two and three bonds to O number 5, 2 and 1 at interface 1, and 4, 3 and 2 at interface 2. The cell has the bonds of a model of SiO₂ on relaxed Si₀.₅Ge₀.₅(001). That is one of 48 networks that were annealed by switching bonds under a model of springs, with four H atoms on chosen sorts of site. The learned potential PET-MAD relaxed the lowest, and r²SCAN chose among eight for a low energy, a clean gap, a small field in the channel and a usual density. The cell was aged until 47 anneals and pushes with PET-MAD proposed nothing that r²SCAN put 0.01 eV lower. r²SCAN then relaxed its atoms and its period. A real interface has many local structures, and this is only one. The alloy's order has two planes of pure Ge and two of half Ge in turn, which a trend with depth will follow.", "method": "Plane-wave PAW DFT in our DFT code, with waves that fade out about a cutoff of 510 eV and end at 561, the one k-point (¼, ¼, ¼) and 0.01 eV of Gaussian smearing. A model of springs sketched routes for this step, with its possible partners and the sides from which they meet. A learned potential followed those, and proposed 4 routes. The meta-GGA r²SCAN took a single point at each one's top, and relaxed the ends of each, with all atoms free in a fixed lattice. It ran a climbing-image nudged elastic band of five inner images on 2 of them, and the one with about the lowest top is given, with a preference for the named bonds and for low ends. The screened hybrid HSE06 then relaxed that route's ends and band again. The values in the double range-separated hybrid HISS are single points on HSE06's structures. The values in r²SCAN+rVV10 and the GGA RPBE are single points on r²SCAN's structures. The periodic images of each stage's fitted dipole are removed by this study's own model of layered dielectrics. Every functional's start, top and end were solved with a search for lower electronic states. This is one step at one site of one model, and another mechanism can be lower. The energies have no vibrations, tunnelling or temperature.", "known_errors": "Against 10 measured activation energies of H₂'s reaction with dangling bonds and of the H's loss, with zero-point terms, HSE06 was 0.35 eV off on average (16% of their size). That missed our marks, but beat predicting no change between like cases. The others' mean misses were: HISS 0.36 eV (17%), r²SCAN 0.39 eV (18%). At the Si and Ge of a channel, its barriers counted from H₂ in the gas were on average 0.33 eV too low (21%), and its energies to free an H atom 0.48 eV too high (18%). Some of the measured barriers count from H₂ dissolved in the oxide, which could move that first error by 0.1 eV (6%) either way. Those are all in Si, SiGe, SiC or SiO₂, and no other material's, passivant's or step's energy was checked. In 162 cases drawn at random, a wider search from another seed found a top over 0.1 eV lower in r²SCAN for 11, by up to 1.05 eV (65% of its barrier). In 124 cases, VASP's r²SCAN barrier on the same structures differed by 0.01 eV on average (0.9%). A site alone was relaxed once from the clean stack's structure, with no search for lower forms. ", "notes": ["In r²SCAN another route's start, with the reactants placed otherwise, lies 0.61 eV under this one's, so the barrier from there is that much higher."], "conventions": "The reaction energy is the end's less the start's. Each is this route's own local minimum, with the reactants or the products side by side, and their lowest form can lie well under it. Atoms keep their numbers in the clean stack, but for added ones and the site's own H, which follow those, and z runs across the layers. Each near atom is given in one periodic image, so a bond may cross the cell's edge. An IAO charge is an atom's charge in our DFT code's intrinsic atomic orbitals.", "bonds_in_HSE06": {"broken": ["Si103–Si105", "H213–H214"], "formed": ["Si103–H214", "Si105–H213"]}, "barrier_eV": {"HSE06": 1.6, "HISS": 1.71, "r²SCAN": 1.5, "r²SCAN+rVV10": 1.5, "RPBE": 1.53}, "reverse_barrier_eV": {"HSE06": 1.75, "HISS": 1.98, "r²SCAN": 1.68, "r²SCAN+rVV10": 1.66, "RPBE": 1.55}, "reaction_energy_eV": {"HSE06": -0.14, "HISS": -0.27, "r²SCAN": -0.18, "r²SCAN+rVV10": -0.16, "RPBE": -0.02}, "eV over the neutral site alone and H₂ in the gas": {"start": {"HSE06": 0.71, "HISS": 0.71, "r²SCAN": 0.71, "r²SCAN+rVV10": 0.62, "RPBE": 0.96}, "top": {"HSE06": 2.31, "HISS": 2.42, "r²SCAN": 2.21, "r²SCAN+rVV10": 2.12, "RPBE": 2.49}, "end": {"HSE06": 0.56, "HISS": 0.44, "r²SCAN": 0.53, "r²SCAN+rVV10": 0.45, "RPBE": 0.95}}, "agreement_of_the_functionals": {"spread_of_the_barrier": "0.21 eV, or 13% of HSE06's barrier", "all_give_the_reaction_energy_one_sign": true}, "paths": {"HSE06": {"distance_along_it_angstrom": [0.0, 0.08, 1.73, 2.62, 2.91, 4.06, 5.32], "uncorrected_energy_eV": [0.0, 0.0, 1.6, 0.73, 0.57, 0.08, -0.14], "lengths_angstrom": {"Si103–Si105": [2.46, 2.46, 2.87, 3.26, 3.33, 3.48, 3.38], "Si103–H214": [2.68, 2.7, 1.75, 1.51, 1.49, 1.48, 1.49], "Si105–H213": [2.4, 2.4, 1.76, 1.55, 1.53, 1.48, 1.47], "H213–H214": [0.76, 0.76, 1.19, 1.83, 1.88, 1.97, 2.02]}}, "r²SCAN": {"distance_along_it_angstrom": [0.0, 0.9, 1.77, 2.67, 3.52, 4.43, 5.38], "uncorrected_energy_eV": [0.0, 0.29, 1.5, 0.64, 0.25, -0.05, -0.18], "lengths_angstrom": {"Si103–Si105": [2.46, 2.53, 2.87, 3.26, 3.41, 3.45, 3.39], "Si103–H214": [2.7, 2.25, 1.76, 1.52, 1.48, 1.48, 1.49], "Si105–H213": [2.4, 2.19, 1.75, 1.55, 1.51, 1.48, 1.47], "H213–H214": [0.75, 0.76, 1.18, 1.83, 1.95, 1.98, 2.02]}}}, "hydrogen's_vibrations_in_r²SCAN": {"moving_atoms_with_all_others_held": ["H213", "H214"], "harmonic_modes_per_cm": {"start": [448, 457, 515, 582, 664, 4095], "top": ["967i", 732, 921, 1056, 1233, 1627], "end": [594, 711, 805, 1159, 2083, 2194], "H₂ in the gas": [4437]}, "zero_point_energy_to_add_eV": {"barrier": {"H": -0.074, "D": -0.052}, "top_over_H₂_in_the_gas": {"H": 0.07, "D": 0.05}, "reverse_barrier": {"H": -0.123, "D": -0.087}, "reaction_energy": {"H": 0.049, "D": 0.034}}}, "rates": {"about": "Estimates as (kT/h) exp(−barrier/kT), with any zero-point term above, and with no entropy or tunnelling. They are for atoms that already lie as at that end, so the supply of a reactant isn't in them. A barrier under 0.15 eV has none, nor has a path with no top between its ends, or an end that is held or that lies over a dip. The isotope ratio is from the harmonic partition functions of the modes above. An error of 0.1 eV is a factor of 18 at 125 °C, and of 6 at 400 °C.", "forward at 125 °C": {"log10_per_second": {"HSE06": -6.4, "HISS": -7.8, "r²SCAN": -5.1, "r²SCAN+rVV10": -5.1, "RPBE": -5.5}, "spread_in_decades": 2.7, "rate_over_that_with_D_for_every_moving_H": 2.9}, "forward at 400 °C": {"log10_per_second": {"HSE06": 1.7, "HISS": 0.9, "r²SCAN": 2.5, "r²SCAN+rVV10": 2.5, "RPBE": 2.2}, "spread_in_decades": 1.6, "rate_over_that_with_D_for_every_moving_H": 2.3}, "reverse at 125 °C": {"log10_per_second": {"HSE06": -7.7, "HISS": -10.6, "r²SCAN": -6.8, "r²SCAN+rVV10": -6.5, "RPBE": -5.1}, "spread_in_decades": 5.5, "rate_over_that_with_D_for_every_moving_H": 3.1}, "reverse at 400 °C": {"log10_per_second": {"HSE06": 1.0, "HISS": -0.8, "r²SCAN": 1.5, "r²SCAN+rVV10": 1.6, "RPBE": 2.5}, "spread_in_decades": 3.3, "rate_over_that_with_D_for_every_moving_H": 2.1}}, "electrons_in_HSE06": {"gap of Si₀.₂₅Ge₀.₇₅, eV": 0.83, "start": {"iao_charges": {"H213": 0.01, "H214": 0.01, "Si105": 1.04, "Si103": 0.52}}, "top": {"iao_charges": {"H213": -0.22, "H214": 0.0, "Si105": 1.14, "Si103": 0.6}}, "end": {"iao_charges": {"H213": -0.18, "H214": -0.16, "Si105": 1.19, "Si103": 0.71}}}, "ends_in_HSE06": {"start": [{"atom": "H213", "bonds_angstrom": {"H214": 0.758}}, {"atom": "H214", "bonds_angstrom": {"H213": 0.758}}, {"atom": "Si105", "bonds_angstrom": {"O209": 1.644, "O150": 1.649, "Ge102": 2.438, "Si103": 2.46}, "bond_angles_degrees": [104.4, 105.6, 105.7, 107.6, 115.7, 117.0]}, {"atom": "Si103", "bonds_angstrom": {"O201": 1.667, "Si96": 2.392, "Si105": 2.46, "Ge95": 2.525}, "bond_angles_degrees": [103.2, 103.9, 109.6, 111.7, 113.1, 114.9]}], "end": [{"atom": "H213", "bonds_angstrom": {"Si105": 1.474}}, {"atom": "H214", "bonds_angstrom": {"Si103": 1.494}}, {"atom": "Si105", "bonds_angstrom": {"H213": 1.474, "O209": 1.636, "O150": 1.645, "Ge102": 2.458}, "bond_angles_degrees": [97.9, 103.1, 109.0, 110.6, 113.2, 123.4]}, {"atom": "Si103", "bonds_angstrom": {"H214": 1.494, "O201": 1.652, "Si96": 2.305, "Ge95": 2.464}, "bond_angles_degrees": [91.7, 104.3, 111.8, 113.9, 115.1, 117.0]}]}, "near_atoms_in_HSE06_angstrom": {"start": {"H214": [-0.57, -1.12, -0.22], "H213": [-0.01, -1.63, -0.26], "Si105": [1.35, 0.04, 0.82], "Si103": [-0.05, 1.49, -0.59], "O150": [0.61, -0.72, 2.08], "Ge95": [-1.69, 0.15, -1.97], "O201": [-0.74, 2.68, 0.35], "O209": [2.52, 0.97, 1.49], "Ge102": [2.49, -1.42, -0.76], "Si119": [-0.7, -1.41, 2.75], "O193": [-1.87, -0.3, 2.83], "O179": [-1.22, -2.61, 1.82], "Si98": [-3.11, -1.45, -0.79], "Si128": [-1.85, -3.09, 0.39], "O186": [-0.16, 2.26, 2.87], "Si94": [1.1, -2.76, -2.22], "Ge85": [-0.33, -1.32, -3.5], "Si96": [1.2, 2.71, -2.21], "Si123": [-0.64, 3.39, 1.8], "O189": [-4.12, -0.65, 0.28], "Si101": [-0.14, -4.19, -0.82], "H106": [3.42, -2.43, -0.06], "Si113": [4.12, 0.99, 1.75], "Ge91": [3.94, 0.09, -2.08], "Ge88": [2.53, 1.34, -3.65], "O212": [1.06, -4.82, 0.14], "O158": [4.68, -0.51, 1.44], "Si104": [2.99, 3.77, -1.08], "Si99": [4.73, 2.1, -0.93], "Ge87": [-0.23, 4.14, -3.56]}, "top, those over 0.1 Å from the start": {"H214": [0.0, 0.0, 0.0], "H213": [0.0, -1.18, 0.14], "Si105": [1.35, -0.32, 0.87], "Si103": [-0.09, 1.59, -0.73], "O150": [0.7, -0.79, 2.31], "O209": [2.45, 0.81, 1.42], "Ge102": [2.55, -1.47, -0.84], "Si96": [1.24, 2.79, -2.27], "H106": [3.52, -2.49, -0.21], "Si113": [4.04, 0.91, 1.72]}, "end, those over 0.1 Å from the start": {"H214": [1.15, 0.84, -0.71], "H213": [0.1, 0.23, 0.91], "Si105": [1.42, -0.33, 1.28], "Si103": [-0.04, 1.71, -0.99], "O150": [0.95, -1.12, 2.64], "O201": [-0.55, 2.59, 0.31], "O209": [2.52, 0.81, 1.67], "Ge102": [2.45, -1.45, -0.65], "Si119": [-0.59, -1.58, 2.9], "O193": [-1.69, -0.39, 2.92], "O179": [-1.0, -2.54, 1.69], "Si98": [-3.03, -1.39, -0.79], "O186": [-0.07, 2.21, 2.89], "Si96": [1.18, 3.01, -2.46], "Si123": [-0.54, 3.29, 1.76], "O189": [-4.03, -0.6, 0.29], "H106": [3.48, -2.5, -0.15], "Ge91": [3.83, 0.12, -2.03], "O158": [4.78, -0.46, 1.45], "Si104": [2.98, 3.86, -1.16], "Ge87": [-0.27, 4.34, -3.75]}}, "other_routes_in_r²SCAN": ["Its top lies 0.08 eV over the given one's."], "run_times": ["r²SCAN relaxation in our DFT code (212 atoms): 55 s on 16 vCPUs (AMD EPYC).", "r²SCAN single point with a search for lower states in our DFT code, 5 runs (211 to 213 atoms): 140 to 327 s each on 16 vCPUs (AMD EPYC, Intel Xeon).", "sketches of the reaction's routes from a model of springs: 5 s on 2 vCPUs (AMD EPYC).", "searches for saddles and their ends with a learned potential, and not DFT (213 atoms): 52 s on one shared H100.", "r²SCAN single point in our DFT code, 4 runs (213 atoms): 69 to 124 s each on 16 vCPUs (AMD EPYC 9755, Intel Xeon, Intel Xeon 6975P-C).", "r²SCAN relaxation of a reaction's end in our DFT code, 9 runs (211 to 213 atoms): 94 to 358 s each on 16 vCPUs (AMD EPYC, Intel Xeon).", "r²SCAN elastic band in our DFT code, 2 runs (213 atoms): 1,267 to 2,038 s each on 16 vCPUs (Intel Xeon, Intel Xeon 6975P-C).", "HSE06 relaxation in our DFT code (212 atoms): 328 s on 16 vCPUs (AMD EPYC).", "HSE06 single point with a search for lower states in our DFT code (212 atoms): 38 s on one H200.", "HSE06 relaxation of a reaction's end in our DFT code, 2 runs (213 atoms): 605 to 614 s each on 16 vCPUs (Intel Xeon, Intel Xeon 6975P-C).", "HSE06 elastic band in our DFT code (213 atoms): 3,384 s on 32 vCPUs (AMD EPYC).", "HSE06 single point with a search for lower states in our DFT code, 4 runs (211 to 213 atoms): 37 to 38 s each on one H100.", "HSE06 relaxation of a reaction's end in our DFT code (211 atoms): 15 s on one H100.", "HISS single point with a search for lower states in our DFT code, 5 runs (211 to 213 atoms): 52 to 64 s each on one H100.", "RPBE single point with a search for lower states in our DFT code, 5 runs (211 to 213 atoms): 88 to 193 s each on 16 vCPUs (AMD EPYC, AMD EPYC 9755, Intel Xeon).", "r²SCAN+rVV10 single point with a search for lower states in our DFT code, 5 runs (211 to 213 atoms): 110 to 263 s each on 16 vCPUs (AMD EPYC, AMD EPYC 9755, Intel Xeon).", "r²SCAN displacements of hydrogen in our DFT code, 3 runs (213 atoms): 504 to 1,071 s each on 16 vCPUs (AMD EPYC, Intel Xeon, Intel Xeon 6975P-C)."]}